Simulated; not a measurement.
{"formula": "NdVO4", "space_group": "I4_1/amd", "property": "electronic permittivity and Born charges", "method": {"name": "HSE06 perturbation theory, with the ions held, on the structure from r²SCAN", "program": "our DFT code", "known_error": "In our tests of HSE06 on 19 crystals without moments, the electronic permittivity was typically 2% from the measured one, and at worst 35% too low, but no tested crystal had 4f in the core."}, "notes": ["The indices and the reflectance, at normal incidence, hold well below the gap and above the vibrations, and the polarisability is by Clausius and Mossotti's relation. A single permittivity is a mean over directions, and the single index and the reflectance follow from the mean electronic permittivity. The principal indices are listed lowest first, and the birefringence is their spread.", "Tensors have x along a and y in the plane of a and b, and a Born tensor is that of the atom at its site's listed position, with a row for each direction of the field.", "The structure's stability wasn't tested in HSE06.", "The remaining notes are on the crystal's structure and ground state.", "Nd is calculated as trivalent, with its 4f electrons held in the core, so their moment and levels are left out. Its PAW file is pslibrary's, regenerated with an added f projector that was set by agreement with VASP.", "The gap in r²SCAN is usually too narrow, but the 4f levels that are left out, above all Pr's and Tb's, can really lie inside a wide gap, and make the real one narrower still."], "values": {"electronic_permittivity": 3.72, "refractive_index": 1.93, "principal_refractive_indices": [1.863, 1.863, 2.053], "birefringence": 0.19, "reflectance_below_the_gap": 0.101, "electronic_polarisability_Å3_per_formula_unit": 9.9, "electronic_permittivity_tensor": [[3.47, 0, 0], [0, 3.47, 0], [0, 0, 4.22]], "born_charges_e": [{"site": "Nd", "mean": 4.46, "tensor": [[4.17, 0, 0], [0, 4.17, 0], [0, 0, 5.03]]}, {"site": "V", "mean": 3.95, "tensor": [[3.46, 0, 0], [0, 3.46, 0], [0, 0, 4.94]]}, {"site": "O", "mean": -2.1, "tensor": [[-0.79, 0, 0], [0, -3.02, -1.19], [0, -1.22, -2.49]]}]}, "structure": {"origin_choice": 2, "cell": {"a": 7.362, "c": 6.437}, "sites": [["Nd", "4a", 0, 0.75, 0.125], ["V", "4b", 0, 0.25, 0.375], ["O", "16h", 0, 0.0707, 0.2062]], "relaxed_in": "r²SCAN", "starting_structure": "a measured one from the Crystallography Open Database"}, "ground_state": {"method": "r²SCAN", "program": "our DFT code", "energy_above_hull_meV_per_atom": 0, "magnetic_order_without_4f_moments": "none"}, "notes_on_the_results": {"notes": ["The remaining notes are on the crystal's structure and ground state.", "An estimate puts this formula's other structure higher. It rests on a stored DFT result in our DFT code's r²SCAN+rVV10, shifted by a fit to the scale of our DFT code's r²SCAN. Only the shift depends on a structure that a learned potential relaxed."]}, "run_times": {"this_property": ["Our DFT code, HSE06 single point (12 atoms, 3×3×3 k-mesh): 13 s on 16 vCPUs (AMD EPYC).", "Our DFT code, HSE06 DFPT permittivity and Born charges with their ground state (12 atoms, 3×3×3 k-mesh): 1.7 min on 16 vCPUs (AMD EPYC).", "Together these used 30 vCPU-minutes."]}}